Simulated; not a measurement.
{"formula": "KV6O11", "space_group": "P2_1", "property": "refractive index and optical absorption", "method": {"name": "r²SCAN+U by independent particles, moved to HSE06's gap, without excitons, local fields, phonons or spin–orbit coupling", "program": "dft", "known_error": "We have no test on magnets, and in our tests on 54 other crystals with direct gaps over 1.2 eV, it missed the refractive index measured below the gap by 3% on average."}, "notes": ["HSE06 can hold up moments and open a false gap in a compound that is really a metal, as many with one d electron or a mixed valence are.", "The onsets share the error of HSE06's gap. In our tests on seven magnetic oxides of Ti or V, HSE06's gap was 0.9 to 2.2 eV wider than the measured one.", "Coordinates of k are in the reciprocal axes of the conventional cell.", "The remaining notes are on the crystal's structure and ground state.", "In our tests on oxides, the gap in r²SCAN with a U missed measured ones by 0.5 eV on average, and was about as often too wide as too narrow.", "r²SCAN+U can choose the wrong magnetic order, or give one to a crystal that really has none.", "With a U, an order of the d orbitals can distort a crystal far more than it really does."], "caution": "Some of these results are doubtful; see the notes after them.", "values": {"refractive_index_at_long_wavelengths": 2.75, "electronic_permittivity": 7.57, "refractive_index_at_589_nm": 3.01, "refractive_index_at_589_nm_by_polarisation": {"at 17° from a": 3.05, "along b": 2.77, "at 46° from c": 3.2}, "birefringence_at_long_wavelengths": 0.427, "birefringence_at_589_nm": 0.432, "abbe_number": null, "onset_of_direct_absorption_at_1_per_μm_eV": 1.65, "onset_above_band_gap_eV": 0.06, "onset_of_direct_absorption_at_10_per_μm_eV": 1.73, "direct_absorption_at_589_nm_per_μm": 31, "efficiency_of_an_ideal_solar_cell_0.5_μm_thick_by_direct_absorption_percent": 28.7}, "structure": {"cell": {"a": 5.724, "b": 13.165, "c": 5.804, "beta": 119.03}, "sites": [["K", "2a", 0.1682, 0, 0.3344], ["V", "2a", 0.0032, 0.2503, 0.4933], ["V", "2a", 0.0072, 0.7522, 0.0138], ["V", "2a", 0.167, 0.5018, 0.3343], ["V", "2a", 0.486, 0.2505, 0.4914], ["V", "2a", 0.4979, 0.6056, 0.9962], ["V", "2a", 0.4981, 0.8977, 0.9988], ["O", "2a", 0.1509, 0.673, 0.8322], ["O", "2a", 0.1619, 0.3259, 0.8343], ["O", "2a", 0.1623, 0.3399, 0.3161], ["O", "2a", 0.1697, 0.6632, 0.3304], ["O", "2a", 0.1997, 0.0003, 0.8559], ["O", "2a", 0.3225, 0.1733, 0.169], ["O", "2a", 0.325, 0.8262, 0.6435], ["O", "2a", 0.3323, 0.8258, 0.1691], ["O", "2a", 0.3338, 0.172, 0.6564], ["O", "2a", 0.3377, 0.4991, 0.6749], ["O", "2a", 0.3439, 0.5001, 0.1431]], "relaxed_in": "r²SCAN+U (U = 1 eV on V)", "starting_structure": "a calculated one from the Materials Project"}, "ground_state": {"method": "r²SCAN+U", "program": "dft", "energy_above_hull_meV_per_atom": 10, "magnetic_order": "ferromagnetic"}, "notes_on_the_results": {"notes": ["Every transition is moved up by 1.12 eV, which makes the least direct gap 1.61 eV, as in HSE06. The band gap in HSE06 is 1.58 eV, and without phonons nothing is absorbed between the two.", "The transition across r²SCAN+U's least direct gap, at a point near k = (0.33, 0, −0.64), is forbidden or nearly so: its Kane energy 2|p|²/m is under 0.01 eV. No transition at that point up to 3.0 eV higher has a mean Kane energy of 1 eV.", "The polarisations' onsets lie close together: their spread, from where one reaches 1 per μm to where all do, is 0.04 eV.", "Up to 9 eV, the mean ε₂, smoothed by 0.1 eV, has peaks of 8.1 at 2.0 eV, 5.5 at 5.8 eV and 6.3 at 8.5 eV.", "Light of 589 nm lies above the direct gap, so the index there is the real part of a complex one, which we haven't tested and which can change fast with the wavelength. The mean index doesn't rise from 656 nm to 486, where it is 3.72 and 2.51, so it has no Abbe number.", "Sunlight (AM1.5G) offers 26.1 mA/cm² above the band gap of 1.58 eV, of which a film 500 nm thick on a mirror, with no reflection at its front, absorbs 24.3. With only the radiative loss of a perfect absorber with that gap, a film's efficiency would be 28.7%. That is as uncertain as the absorption near the edge.", "The shift exceeds the gap that it corrects, so the strength of the absorption near the edge is uncertain. Where that absorption is strong, the index is uncertain too, even at long wavelengths. In a magnet one shift for all transitions is crude, and those within an ion's own shell, which colour many such crystals, are missing.", "The remaining notes are on the crystal's structure and ground state.", "The crystal's structure is within 0.1 Å of space group Cmc2_1.", "The crystal's relaxation began in space group P6_3mc with 36 atoms in the primitive cell, and didn't keep that symmetry."]}, "run_times": {"this_property": ["HSE06 single point with band energies (36 atoms, 20 k-points, bands at 9 k-points, spin-polarised): 4.6 min on 16 vCPUs (AMD EPYC).", "r²SCAN+U single point with independent-particle optics (36 atoms, 144 k-points, 313 bands, k·p interpolation between the k-points, spin-polarised): 5.2 min on 16 vCPUs (AMD EPYC).", "r²SCAN+U single point with independent-particle optics (36 atoms, 144 k-points, 1 k-point for the optics, 101 empty bands, spin-polarised): 6.8 min on 16 vCPUs (AMD EPYC).", "Together these used 4.4 vCPU-hours."]}}